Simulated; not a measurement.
{"step": "MoCp2Cl2* + H* → MoCpCl2* + CpH*", "abbreviations": {"CpH": "cyclopentadiene, C5H6", "Cp": "cyclopentadienyl, C5H5"}, "face": "Mo(110)", "about": "Part of a network of reactions for the thermal atomic layer deposition of Mo on itself. The slab was cut from the crystal at rev-vdW-DF2's lattice (a = 3.149 Å), and is 6.7 Å thick, with its lowest 50% of atoms held. In rev-vdW-DF2's tests of this slab with Cl, CO and an adatom, a finer k-mesh than the energies' moved an energy of adsorption by up to 0.03 eV (1.5%), a wider cell (where the site was the same) by 0.02 eV (0.8%), and more held layers by 0.02 eV (0.9%), where the percentages are of those energies' mean size. ", "method": "Plane-wave PAW DFT in our DFT code. rev-vdW-DF2 made the structures and vibrations, from starts that learned potentials proposed, and r²SCAN+rVV10, optB88-vdW and RPBE are single points on those structures. optB88-vdW is close kin to rev-vdW-DF2, so their agreement shows little, and RPBE has no dispersion, so it binds large fragments too weakly. A star marks what is adsorbed. Each fragment is alone in its cell on a clean face, where a film that grows is crowded and rough. Energies are electronic, with no zero-point energy unless they say so. The slab is Mo100, with its lowest 50 atoms held, in a cell of 1.75 nm² by 27.5 Å, with a dipole correction. Its k-mesh is 2×2 shifted for structures and 3×3 for energies, which are extrapolated from a Gaussian smearing of 0.2 eV. Each energy had a search for lower electronic states. rev-vdW-DF2's also tested for a magnet, and the other methods have spin only where it found one. Wavenumbers are with the slab held still, so by the reduced mass the stretch of a bond to one of its atoms is too low, by up to about half where that atom is much the lighter. Reactants and products are each at their lowest found, and apart, from runs that aren't among those timed here. For a metal complex that any cycle doses, a whole silane, H2, O2, O3 and N2O, that is only among the forms in which it lands from the gas. Atoms count as bonded within 1.22 times the sum of their covalent radii plus 0.1 Å, and hollows of different stacking aren't told apart.", "search": "The learned potential PET-MAD began 64 scans, and refined the lowest. Another learned potential climbed from 32 copies of the lowest tops. A second search began from a low pose of MoCp2Cl2* that DFT had relaxed. DFT tried 3 of the lowest paths, and a lower one may exist. Moves between sites and conformers are taken to be faster than the step. One calculator jumped between all these structures, which is the likely cause of any warning on its trajectory's energy.", "known_errors": ["Against 15 barriers of small molecules on Ru, Rh, Ir and NiAl, derived from measurements (three are those of functionals that match molecular beams, one of them RPBE), the mean absolute error was 0.41 eV (46% of the mean size) in rev-vdW-DF2, 0.50 (55%) in r²SCAN+rVV10, 0.35 (39%) in optB88-vdW and 0.16 (18%) in RPBE. On average rev-vdW-DF2 put the 7 from the gas 0.56 eV (77%) too low, the 5 splittings on the surface 0.29 eV (31%) too low and the 3 recombinations 0.28 eV (22%) too high. In rev-vdW-DF2, 29 differences between them of over 0.2 eV (0.87 on average) were 58% off, and 86% had the right sign. So rev-vdW-DF2 missed our pass mark (0.2 eV and 25%, with differences under 50% off and 85% right in sign). RPBE met it. Trends between faces are barely tested. No measured case had a halogen, a precursor or a large ligand, or was on Mo or a silicide.", "In all 26 whole reactions that were checked against tabulated enthalpies (of metal halides, carbonyls and RuO₄), all four methods put the way from the gaseous precursor to the film too far uphill, by a mean 1.6 to 1.9 eV a molecule (47% to 57% of the mean size). Their spread doesn't show this error, and how it's shared among the steps is unknown.", "A random 162 steps were searched again on PET-MAD alone, about three times as hard and from another seed. In rev-vdW-DF2 its top was over 0.1 eV lower (about 14% of a typical barrier) in 24, and that much higher in 11. Only 10 of the lower ones were converged saddles that lead to the products, and those were at most 0.5 eV lower.", "As a test of the program alone, VASP made r²SCAN+rVV10 single points on the same structures for 1099 steps of smaller fragments without spin. Its barriers differed from our DFT code's by a mean 0.004 eV (0.6% of their mean size), and by at most 0.03."], "outcome": "On the lowest proposed path DFT couldn't converge this step's saddle, so the barrier is only an estimate, which may be too high or too low. The top is no stationary point: DFT relaxed it with its reacting coordinates held where PET-MAD's path was highest, and with springs on any other bond within the adsorbate that was about to part. Its distances from the slab were held too, as a first relaxation slid away from that point or was otherwise unsound. ", "reaction_energy_eV": {"rev-vdW-DF2": -2.24, "r²SCAN+rVV10": -2.43, "optB88-vdW": -2.25, "RPBE": -2.1, "range": "0.33 eV, 15% of their mean size (0.19 eV without RPBE)", "signs": "agree"}, "in_rev-vdW-DF2": {"apart": {"MoCp2Cl2*": "Mo to 1 Mo; C to 2 Mo (×2); C to 1 Mo (×3); H to 1 Mo; Cl to 2 Mo; Cl to 1 Mo", "H*": "H to 3 Mo", "MoCpCl2*": "Mo to 4 Mo; Cl to 3 Mo (×2)", "CpH*": "C to 1 Mo (×2); C to 2 Mo (×2)"}, "at_the_top": {"bonds_to_the_slab_Å": {"C12–Mo(s)": [2.39, 2.39, 2.61], "H13–Mo(s)": [2.16], "C14–Mo(s)": [2.11], "C16–Mo(s)": [2.43, 2.69], "C18–Mo(s)": [2.59, 2.65], "C20–Mo(s)": [2.3], "H21–Mo(s)": [2.1], "Cl22–Mo(s)": [2.56], "Cl23–Mo(s)": [2.54, 2.56], "H24–Mo(s)": [1.93, 1.96, 2.0]}, "own_bonds_Å": {"Mo1–C2": 2.19, "Mo1–C4": 2.26, "C2–C4": 1.44, "Mo1–C6": 2.3, "C4–C6": 1.42, "Mo1–C8": 2.33, "C6–C8": 1.43, "Mo1–C10": 2.21, "C2–C10": 1.45, "C8–C10": 1.43, "Mo1–C12": 2.34, "Mo1–H13": 1.98, "C12–H13": 1.15, "C12–C14": 1.49, "C14–C16": 1.46, "C16–C18": 1.45, "Mo1–C20": 2.33, "C12–C20": 1.53, "C18–C20": 1.48, "Mo1–Cl22": 2.65, "Mo1–Cl23": 2.48}, "bader_charge_e": -1.96, "bader_charges_e": {"Mo1": 1.23, "C2": -0.16, "C4": -0.14, "C6": -0.11, "C8": -0.12, "C10": -0.13, "C12": -0.45, "C14": -0.2, "C16": -0.19, "C18": -0.18, "C20": -0.33, "Cl22": -0.62, "Cl23": -0.64}, "work_function_eV": {"clean": 4.84, "with_it": 4.03}, "d_band_centre_of_the_bonded_atoms_when_clean_eV": -0.2, "moment_of_the_cell_μB": 0.42, "largest_move_of_a_slab_atom_Å": 0.2, "wavenumbers_cm-1": "53i 43 47 57 62 86 100 115 148 164 167 171 194 199 220 265 331 356 364 380 418 548 575 580 595 645 712 725 738 742 754 766 769 781 803 807 817 837 851 859 898 955 966 973 984 1016 1031 1034 1049 1064 1092 1143 1180 1199 1231 1237 1282 1292 1311 1352 1391 1404 2451 2554 3054 3079 3101 3130 3131 3140 3146 3153"}}, "notes": ["MoCp2Cl2* is taken as it lands from the gas, with no full bond from its Mo to the slab. A form with one may be much lower, and may be the one in which it lands on another face.", "Whatever has over nine atoms other than H is in a wider cell than the rest. Each energy is taken against its own cell's clean slab.", "Past the top further bonds part, to give Mo(Cp)* + CpH* + 2 Cl*, so the path doesn't end at the equation's products, and any backward rate follows only from detailed balance."], "run_times": ["a search for a fragment's poses with the learned potential PET-MAD (123 atoms): 696 s on 16 vCPUs (AMD EPYC).", "a search for a step's saddles with the learned potential PET-MAD, 2 runs (124 atoms): 4,672 to 5,562 s each on 16 vCPUs (AMD EPYC).", "rev-vdW-DF2 search for a saddle and its ends in our DFT code, with the learned potential PET-MAD choosing the steps, 2 runs (124 atoms): 25,776 to 38,336 s each on 16 vCPUs (AMD EPYC, Intel Xeon).", "rev-vdW-DF2 relaxation of a slab in our DFT code (100 atoms): 112 s on 16 vCPUs (AMD EPYC).", "rev-vdW-DF2 single point on a slab in our DFT code, with a search for lower electronic states, 2 runs (100 atoms): 46 to 698 s each on 16 vCPUs (AMD EPYC).", "r²SCAN+rVV10 single point on a slab in our DFT code, with a search for lower electronic states (100 atoms): 342 s on 16 vCPUs (AMD EPYC).", "optB88-vdW single point on a slab in our DFT code, with a search for lower electronic states (100 atoms): 82 s on 16 vCPUs (AMD EPYC).", "RPBE single point on a slab in our DFT code, with a search for lower electronic states (100 atoms): 78 s on 16 vCPUs (AMD EPYC).", "searches for saddles and their ends with a learned potential, and not DFT (124 atoms): 41 s on one shared H100.", "rev-vdW-DF2 relaxation of a held top in our DFT code, with the learned potential PET-MAD choosing the steps, 2 runs (124 atoms): 594 to 1,751 s each on 16 vCPUs (AMD EPYC, Intel Xeon).", "rev-vdW-DF2 single point on a slab in our DFT code, with a search for lower electronic states (124 atoms): 323 s on 32 vCPUs (AMD EPYC).", "r²SCAN+rVV10 single point on a slab in our DFT code, with a search for lower electronic states (124 atoms): 334 s on 32 vCPUs (AMD EPYC).", "optB88-vdW single point on a slab in our DFT code, with a search for lower electronic states (124 atoms): 1,403 s on 32 vCPUs (Intel Xeon).", "RPBE single point on a slab in our DFT code, with a search for lower electronic states (124 atoms): 228 s on 32 vCPUs (AMD EPYC).", "rev-vdW-DF2 force constants of an adsorbate by finite differences in our DFT code, 4 runs (124 atoms): 3,407 to 5,811 s each on 16 vCPUs (AMD EPYC, Intel Xeon)."]}